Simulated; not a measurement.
{"formula": "Zr4ZnAl", "space_group": "I422", "property": "orbital make-up of the electronic states", "method": {"name": "r²SCAN, with Löwdin's projections of the states", "program": "our DFT code", "known_error": "In our tests on 61 crystals, our DFT code and VASP agreed within 0.05 eV on a centre and 1 point on a share nine times in ten, but another choice of orbitals often changes a share by 10 to 60% of itself, and typically moves a centre by 0.1 eV, or by 0.3 for an early metal's d and 0.7 for a metal's p."}, "notes": ["Our DFT code projects the states on free atoms' orbitals, made orthogonal by Löwdin's method, and our own script averages over energy, so counts and shares are approximate.", "A shell's centre is the mean energy of the middle 80% of its filled states, over all its element's atoms, and its marks are the means around their 10% and 90% points. Its count includes its share of the bonds, so a formally empty shell has one too.", "In our tests against measurement (in arXiv:1505.05245 and arXiv:2007.11150), r²SCAN put the d states of Zn and Cd 1.6 to 3.2 eV too high.", "Energies are from the Fermi level, and states are counted down to −17 eV. A shell may have gaps between its marks, so its centre is a mean and needn't be a level. Weight in a distant band can pull a mark far out, and the centre too.", "Densities of states are of both spins, and are converged to about 5%, except beside narrow peaks and in dips. Those at the Fermi level are averaged over about 0.1 eV, so beside a steep edge they take in its tail.", "The rest of the states lies in shells that aren't named, such as most elements' outer s, or in no orbital, as between the atoms. Most metals' empty p shells aren't projected on, so their neighbours' counts and shares take in part of that weight."], "values": {"filled_shells": {"Zr 4d": {"electrons_per_atom": 3.2, "centre_eV": -1.23, "lower_mark_eV": -3.4, "upper_mark_eV": -0.3}, "Zn 3d": {"electrons_per_atom": 9.9, "centre_eV": -7.31, "lower_mark_eV": -7.6, "upper_mark_eV": -7.1}, "Al 3p": {"electrons_per_atom": 2.7, "centre_eV": -2.29, "lower_mark_eV": -5.0, "upper_mark_eV": -0.5}}, "states_at_the_fermi_level_per_eV_per_atom": 0.66, "mean_states_per_eV_per_atom_in_ranges_from_the_fermi_level": {"−1.5 to 0 eV": 1.22, "−0.3 to 0 eV": 0.82, "0 to 0.3 eV": 0.75, "0 to 1.5 eV": 0.77}, "shares_at_the_fermi_level_percent": {"Zr 4d": 79, "Al 3p": 7, "the rest": 14}, "states_at_the_fermi_level_per_eV_per_atom_of_its_element": {"Zr 4d": 0.78, "Zn 3d": 0.013, "Al 3p": 0.26}}, "structure": {"cell": {"a": 7.017, "c": 4.978}, "sites": [["Zr", "8j", 0.152, 0.652, 0.25], ["Zn", "2a", 0, 0, 0], ["Al", "2b", 0, 0, 0.5]], "relaxed_in": "r²SCAN", "starting_structure": "a calculated one from the Alexandria database"}, "ground_state": {"method": "r²SCAN", "program": "our DFT code", "energy_above_hull_meV_per_atom": 33, "magnetic_order": "none"}, "notes_on_the_results": {"notes": ["Within 1.5 eV of the Fermi level the density of states, per eV and atom and averaged over about 0.1 eV, is highest (1.63) at −0.85 eV. It stays above half of that from −1.48 to −0.18 eV. Within 1.5 eV of the Fermi level it is lowest (0.65) at −0.05 eV."]}, "run_times": {"this_property": ["Our DFT code, r²SCAN single point with density of states (6 atoms, 9×9×9 k-mesh, 16×16×16 k-mesh for the density of states): 20 s on 16 vCPUs (AMD EPYC)."]}}